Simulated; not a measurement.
{"material": "amorphous Hf₇₀Cu₃₀", "nominal_atomic_percent": {"Cu": 30.0, "Hf": 70.0}, "how_its_cells_were_made": "The learned potential PET-MAD-S 1.6 cooled 6 melts of about 100 atoms (starting temperature 2300 to 2700 K) at 18 to 21 K/ps, with its pressure corrected to DFT's, to 45% of their starting temperature, and then to 300 K in a few ps. VASP, in r²SCAN at one k-point, without spin, then relaxed each glass's atoms and volume at 0 K. So fast a quench leaves more disorder than a real glass has, and the composition may really crystallise or unmix.", "cell": "Number 1 of 6. One cell's values scatter about the glass's.", "atoms_in_the_cell": {"Cu": 30, "Hf": 70}, "structure": {"method": "A learned potential's quench, relaxed in r²SCAN by VASP.", "cubic_cell_side_angstrom": 12.384, "positions_angstrom": {"Cu": [[9.42, 1.87, 7.6], [11.92, 11.82, 0.4], [11.48, 0.17, 10.29], [10.0, 10.71, 11.64], [2.31, 3.37, 9.21], [8.64, 5.38, 10.62], [5.34, 10.27, 3.98], [10.73, 0.37, 6.05], [5.99, 9.21, 11.75], [6.01, 8.64, 7.43], [0.64, 11.56, 2.6], [4.17, 9.61, 6.11], [4.26, 1.91, 8.45], [8.87, 11.59, 7.4], [11.45, 8.46, 11.77], [6.21, 4.49, 10.75], [1.15, 4.75, 11.38], [8.57, 3.69, 5.71], [11.35, 8.63, 6.05], [4.41, 10.77, 8.3], [2.03, 9.45, 8.76], [8.49, 9.03, 0.46], [0.11, 1.57, 1.62], [9.07, 8.21, 3.05], [12.16, 10.84, 4.87], [2.31, 2.71, 0.85], [11.21, 5.97, 10.91], [2.01, 11.23, 6.95], [6.72, 3.53, 3.81], [10.08, 10.24, 9.29]], "Hf": [[5.42, 3.95, 1.14], [10.75, 9.81, 1.73], [8.35, 0.97, 5.17], [9.97, 1.25, 0.18], [3.98, 7.63, 0.59], [0.59, 2.13, 11.09], [2.06, 6.01, 4.34], [4.22, 6.74, 6.34], [9.55, 10.19, 5.0], [4.23, 8.0, 9.41], [9.74, 5.62, 8.11], [8.92, 8.55, 7.46], [2.7, 10.96, 4.29], [0.75, 3.49, 3.52], [6.81, 6.6, 12.27], [6.85, 5.55, 6.21], [5.46, 0.6, 3.87], [1.53, 9.59, 0.98], [1.54, 7.48, 10.96], [11.62, 4.02, 0.74], [3.33, 10.03, 11.17], [6.52, 8.57, 2.09], [7.6, 3.6, 8.48], [1.68, 8.64, 6.28], [5.17, 12.12, 10.62], [7.83, 11.19, 3.0], [10.61, 0.24, 3.15], [6.85, 8.24, 4.99], [9.81, 6.68, 0.75], [10.26, 3.19, 10.29], [5.02, 0.98, 0.89], [5.13, 6.1, 3.42], [9.17, 8.04, 10.43], [2.6, 1.01, 2.79], [12.22, 1.59, 8.15], [0.3, 8.58, 3.7], [0.03, 4.56, 8.84], [5.9, 2.7, 6.12], [7.04, 10.09, 9.41], [3.87, 3.41, 3.96], [2.12, 12.37, 12.33], [7.9, 5.69, 2.88], [4.35, 10.68, 1.52], [2.71, 5.07, 1.64], [8.96, 0.24, 9.85], [6.98, 2.03, 11.31], [6.51, 11.05, 6.17], [3.84, 2.4, 11.07], [3.45, 8.41, 3.53], [2.19, 6.24, 8.26], [9.97, 3.25, 3.28], [11.27, 5.83, 3.26], [7.49, 11.5, 0.05], [3.73, 5.36, 11.07], [0.38, 10.39, 10.53], [11.8, 10.84, 7.49], [8.51, 4.02, 0.51], [12.28, 6.15, 6.27], [0.72, 0.95, 5.19], [3.59, 0.83, 6.14], [11.84, 7.88, 8.7], [11.23, 3.38, 5.99], [4.72, 4.5, 8.3], [6.87, 6.73, 8.98], [7.73, 1.7, 2.22], [6.55, 0.79, 8.24], [1.95, 3.54, 6.55], [9.44, 6.61, 5.29], [2.34, 0.15, 9.27], [0.44, 6.96, 1.24]]}}, "density": {"method": "The volume that VASP's r²SCAN gave after the learned potential's quench.", "known_error": "Against 31 measured amorphous metals it was 3% high on average, and its root-mean-square error in a change was 9%.", "g_per_cm3": 12.6}, "resistivity": {"method": "Calculated by the Kubo–Greenwood formula, in r²SCAN without spin, by our plane-wave PAW DFT code, at 500 eV on a shifted 3×3×3 mesh. The formula's delta function is broadened to a half-width of 0.1 eV at 1/e of its height. The conductivity is averaged over the axes. The structure is VASP's relaxed one, with no thermal motion, so the temperature enters only by the Fermi function. Spin–orbit coupling, localisation beyond the cell, and a real sample's impurities, voids and surfaces are left out.", "known_error": "It narrowly missed our bar on 93 measured amorphous metals with under 40% of Mn, Fe and Co. It was about 10% low on average, and the root-mean-square error of the logarithm was 26% (32% among films), against 53% for one constant. By a split made afterwards, the 71 that are based on transition metals give 21% against 28%, with 83% of clearly different pairs in the right order, where our bar is 85%. All ten that measure over 300 µΩ cm came out at 0.4 to 0.7 of that. Only one of the 93 held nitrogen, and none was a boride or phosphide of an early transition metal.", "at_300_k_microohm_cm": 178.0, "at_other_broadenings_microohm_cm": {"0.05 eV": 184.0, "0.2 eV": 179.0, "0.4 eV": 172.0}, "notes_on_the_results": {"cautions": ["Among the checked alloys that were calculated at 100 to 200 µΩ cm, one constant did as well as this method (22%), so a small difference from another such alloy may not be real."]}}, "density_of_states": {"method": "Our sums over the same levels, in r²SCAN without spin, by our plane-wave PAW DFT code, each broadened by exp(−x²/s²) with s = 0.15 eV, and counting both spins.", "known_error": "It wasn't checked against measurements. A measured Sommerfeld coefficient is larger than the bare one, by the electrons' coupling to vibrations and spins.", "at_the_fermi_level_per_ev_and_atom": 0.85}, "run_times": ["r²SCAN ground state and Kubo–Greenwood sums in our DFT code (100 atoms): 768 s on 16 vCPUs (AMD EPYC)."]}